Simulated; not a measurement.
{"formula": "SrMg2Ag", "space_group": "Cmcm", "property": "surface energy and work function", "of": {"face": "(1 0 0)", "termination": "SrMg2Ag, with SrMg2Ag at 2.26 Å beneath it as cut"}, "method": {"name": "r²SCAN on a slab", "program": "dft", "known_error": "In our r²SCAN tests, work functions were 0.2 eV too low on average and up to 0.7 (37 faces of 16 crystals), and five elements' mean surface energies within 21% of measurement; compounds' are untested."}, "notes": ["The surface stress is rough: in our test on one face of a metal, it went from 0.8 to 1.9 N/m with the mesh and the thickness.", "The cut breaks 16.7 Sr–Mg (3.66 to 3.69 Å), 8.3 Mg–Ag (2.89 Å), 4.2 Mg–Mg (3.19 Å) and 4.2 Sr–Ag (3.33 Å) bonds per nm², for the two new faces together.", "The slab is bare and stoichiometric. A learned potential (PET-OMat) chose its cut and starting positions, from which r²SCAN relaxed it. A reconstruction may have been missed, and no other thickness was tried."], "structure": {"cell": {"a": 4.519, "b": 11.272, "c": 8.503}, "sites": [["Sr", "4c", 0, 0.0536, 0.25], ["Mg", "8f", 0, 0.3395, 0.0579], ["Ag", "4c", 0, 0.7707, 0.25]], "relaxed_in": "r²SCAN", "starting_structure": "a calculated one from the Materials Cloud three-dimensional crystals database, as copied in the data set Massive Atomic Diversity", "slab": {"atoms": 40, "thickness_A": 11.3, "surface_cell": {"a": 8.5, "b": 11.27, "gamma": 90.0}}}, "values": {"surface_energy_J_per_m2": 0.74, "work_function_eV": 3.14, "tensile_surface_stress_averaged_over_directions_N_per_m": 0.6, "outer_atoms_move_out_from_slab_middle_A": {"Sr": 0.01, "Ag": -0.13, "Mg": -0.1}}, "ground_state": {"method": "r²SCAN", "program": "dft", "energy_above_hull_meV_per_atom": 0, "magnetic_order": "none"}, "run_times": {"this_property": ["The learned potential PET-OMat, first guess at the structure, which DFT may not use (8 atoms): 7 s on 4 vCPUs (AMD EPYC).", "The learned potential PET-OMat, screening and relaxations of candidate slabs, 3 runs (at most 112 atoms): from 21 s (1 face) to 1.9 min (13 faces) on 16 vCPUs (Intel Xeon), summing to 2.6 min.", "r²SCAN relaxation in a fixed cell, 3 runs (cell with vacuum): from 16 s (16 atoms, 64 k-points, 3 steps) to 53 s (40 atoms, 20 k-points, 4 steps) on 16 vCPUs (AMD EPYC), summing to 1.7 min.", "r²SCAN single point, 6 runs: from 10 s (8 atoms, 1,008 k-points) to 45 s (8 atoms, 1,015 k-points) on 16 vCPUs (AMD EPYC), summing to 2.6 min.", "Together these used 1.9 vCPU-hours.", "These runs were for 3 cuts of its faces together."]}}